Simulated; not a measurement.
{"formula": "CaPdAl", "space_group": "Pnma", "property": "plasma frequency and Fermi velocity", "method": {"name": "r²SCAN", "program": "The DFT code and BoltzTraP2 26.3.1", "known_error": "In our tests on 28 metals, its plasma frequencies missed the measured ones by 13% in the median and were mostly too high, most of all in the magnets Fe and FeSn, at 1.7 and 2.6 times the measured."}, "notes": ["BoltzTraP2 interpolated the bands from 2520 irreducible k-points. The sums over the Fermi surface are at 300 K, without spin–orbit coupling. The plasma frequency is Drude's, unscreened. All electrons are taken to have one mean free path λ, which isn't calculated. Correlations that make electrons heavier are left out."], "structure": {"cell": {"a": 7.139, "b": 4.269, "c": 7.985}, "sites": [["Ca", "4c", 0.03, 0.25, 0.1751], ["Pd", "4c", 0.283, 0.25, 0.8758], ["Al", "4c", 0.1359, 0.25, 0.5591]], "relaxed_in": "r²SCAN", "starting_structure": "a calculated one from the Alexandria database"}, "values": {"plasma_frequency_eV": 4.18, "rms_fermi_velocity_1e5_m_per_s": 5.69, "resistivity_times_mean_free_path_1e-16_ohm_m2": 16.9, "lowest_plasma_frequency_eV": 2.65, "highest_plasma_frequency_eV": 5.36, "resistivity_times_mean_free_path_along_best_axis_1e-16_ohm_m2": 10.2, "resistivity_times_mean_free_path_along_worst_axis_1e-16_ohm_m2": 42.5}, "ground_state": {"method": "r²SCAN", "program": "dft", "energy_above_hull_meV_per_atom": 0, "magnetic_order": "none"}, "notes_on_the_results": {"notes": ["The plasma frequency is 5.36 eV along b, 4.08 along a and 2.65 along c, with a root mean square of 4.18. On their own k-mesh, these sums have 0.42 states per eV and atom at the Fermi level.", "The resistivity times λ is 10.2 × 10⁻¹⁶ Ω m² along b, 17.9 along a and 42.5 along c, with a harmonic mean of 16.9."]}, "run_times": {"this_property": ["r²SCAN single point with band energies, 10 runs (12 atoms, 200 k-points): from 11 s (bands at 156 k-points) to 44 s (bands at 1,260 k-points) on 16 vCPUs (AMD EPYC), summing to 3.5 min.", "BoltzTraP2, band interpolation and Boltzmann transport, 5 runs (12 atoms, 7 bands): from 4 s (69 irreducible k-points) to 42 s (2,520 irreducible k-points) on 4 vCPUs (AMD EPYC), summing to 66 s.", "Together these used 60 vCPU-minutes."]}}